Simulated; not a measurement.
{"formula": "CsFeAlH6", "space_group": "P312", "property": "Mössbauer parameters", "of": {"nucleus": "57Fe"}, "method": {"name": "r²SCAN", "program": "dft", "known_error": "In our tests its isomer shifts missed 37 measured ones by 0.07 mm/s on average, and its splittings were typically a quarter off, but far more in FeSi, FeP and FeSe and where d orbitals are nearly degenerate."}, "notes": ["The parameters are for atoms at rest. Velocities are for the γ ray of 14.41 keV. The splitting has the sign of eQVzz, for the excited level's tabulated quadrupole moment Q of +160 mb (Stone, IAEA, INDC(NDS)-0833, 2021).", "The isomer shift is against α-iron, at room temperature, from the density at the nucleus by a straight line that is fitted to the measured shifts of 37 sites.", "The remaining notes are on the crystal's structure and ground state.", "The gap in r²SCAN is typically 20 to 30% too narrow, by our tests."], "structure": {"cell": {"a": 4.31, "c": 6.563}, "sites": [["Cs", "1a", 0, 0, 0], ["Fe", "1d", "1/3", "2/3", 0.5], ["Al", "1f", "2/3", "1/3", 0.5], ["H", "6l", 0.0392, 0.3809, 0.3516]], "relaxed_in": "r²SCAN", "starting_structure": "a calculated one from the Alexandria database"}, "values": {"sites": {"Fe": {"isomer_shift_mm_per_s": 0.08, "quadrupole_splitting_mm_per_s": 0.53, "Vzz_1e21_V_per_m2": 3.21, "asymmetry": 0, "Vzz_axis": "along c"}}}, "ground_state": {"method": "r²SCAN", "program": "dft", "energy_above_hull_meV_per_atom": 0, "magnetic_order": "none"}, "notes_on_the_results": {"notes": ["By Löwdin's projections, Fe's d orbitals hold 7.12 electrons, and dxy + dx²−y² − (dxz + dyz)/2 − dz² is +0.10, with z along the axis of Vzz. These counts move charge from anions to cations, so they compare only between sites with like neighbours, and to about 0.03 electron. A positive imbalance makes Vzz more positive, but uneven p orbitals, which aren't counted, often outweigh it."]}, "run_times": {"this_property": ["r²SCAN single point with electric field gradients (9 atoms, 384 k-points): 5 s on 4 vCPUs (AMD EPYC).", "r²SCAN single point (9 atoms, 384 k-points): 5 s on 4 vCPUs (AMD EPYC).", "Together these used 40 vCPU-seconds."]}}